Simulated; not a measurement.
{"formula": "Eu2O2(CO3)", "space_group": "Cmcm", "property": "band gap", "method": {"name": "HSE06, without phonons or spin–orbit coupling", "program": "dft", "known_error": "We have no test on trivalent europium, whose empty 4f level may set the gap, and in our tests on three chalcogenides of divalent europium, whose gaps start from 4f levels, HSE06 was 1 to 1.5 eV narrower than the measured gap."}, "notes": ["The least direct gap is taken within one spin.", "HSE06's band edges were sought on its k-mesh, at points where the ground state's bands lie at or near their edges, and where its own levels pointed to a narrower gap. So a place that symmetry doesn't fix is usually taken from those bands, and is only rough.", "HSE06 with spin–orbit coupling isn't set up here for magnets.", "Spin–orbit coupling, which is left out, splits a partly filled f shell, and may change this gap markedly.", "Coordinates of k are in the reciprocal axes of the conventional cell.", "The remaining notes are on the crystal's structure and ground state.", "r²SCAN puts Eu's filled 4f levels too high, which narrows the gap of a compound of divalent Eu or closes it, and its volume can be 5% too small. It also binds trivalent Eu too weakly, by about 0.6 eV for each Eu atom beyond its usual error, in our test against measurement.", "r²SCAN can choose the wrong magnetic order, or give one to a crystal that really has none."], "caution": "The crystal's structure or ground state is in some doubt; see the notes after the results.", "values": {"band_gap_eV": 3.27, "gap_type": "indirect, but nearly direct", "valence_top_at": "near k = (0.33, 1, 0)", "conduction_bottom_at": "Γ", "least_direct_gap_eV": 3.28, "least_direct_gap_at": "Γ", "band_gap_with_spin_orbit_eV": null}, "structure": {"cell": {"a": 3.885, "b": 6.925, "c": 15.329}, "sites": [["Eu", "8f", 0, 0.1673, 0.094], ["C", "4c", 0, 0.4224, 0.25], ["O", "4c", 0, 0.2382, 0.25], ["O", "8f", 0, 0.1648, 0.5563], ["O", "8f", 0, 0.4909, 0.6758]], "relaxed_in": "r²SCAN", "starting_structure": "a calculated one, made by putting other elements into a structure from the Materials Project or the Crystallography Open Database and relaxing it with the learned potential PET-OMat"}, "ground_state": {"method": "r²SCAN", "program": "dft", "energy_above_hull_meV_per_atom": 0, "band_gap_eV": 0.31, "magnetic_order": "ferromagnetic", "kind_of_order_is_decided_in_this_method": false}, "notes_on_the_results": {"notes": ["Both edges belong to the majority spin.", "The remaining notes are on the crystal's structure and ground state.", "Its Eu has a moment of about 6 μB, which marks it as trivalent, or nearly so. The real trivalent ion has no moment in its ground state, since its orbital moment, which is left out here, cancels its spin. r²SCAN also puts its one empty majority-spin 4f level at or just above the Fermi level, which closes any real gap or makes it far too narrow.", "The magnetic order is undecided, since the lowest states are too close to rank with confidence.", "The gap depends on the order: in r²SCAN and on the same k-points, another state, with opposed spins and no net moment, has a gap that is 0.11 eV wider."]}, "run_times": {"this_property": ["HSE06 single point with band energies (16 atoms, 54 k-points, bands at 5 k-points, spin-polarised): 51 s on 16 vCPUs (Intel Xeon)."]}}